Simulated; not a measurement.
{"formula": "C11H18Cl2N4OPdS", "space_group": "P-1", "property": "orbital make-up of the electronic states", "method": {"name": "r²SCAN+rVV10, with Löwdin's projections of the states", "program": "our DFT code", "known_error": "In our tests on 61 crystals, our DFT code and VASP agreed within 0.05 eV on a centre and 1 point on a share nine times in ten, but another choice of orbitals often changes a share by 10 to 60% of itself, and typically moves a centre by 0.1 eV, or by 0.3 for an early metal's d and 0.7 for a metal's p."}, "notes": ["Our DFT code projects the states on free atoms' orbitals, made orthogonal by Löwdin's method, and our own script averages over energy, so counts and shares are approximate.", "A shell's centre is the mean energy of the middle 80% of its filled states, over all its element's atoms, and its marks are the means around their 10% and 90% points. Its count includes its share of the bonds, so a formally empty shell has one too.", "Energies are from the valence-band top, and states are counted down to −12 eV. A shell may have gaps between its marks, so its centre is a mean and needn't be a level. Weight in a distant band can pull a mark far out, and the centre too.", "The shares of the highest filled and the lowest empty state are means over any states that are degenerate with them. Those within 0.3 eV can differ, since a flatter band nearby can outweigh that state.", "The rest of the states lies in shells that aren't named, such as most elements' outer s, or in no orbital, as between the atoms. Most metals' empty p shells aren't projected on, so their neighbours' counts and shares take in part of that weight.", "The remaining notes are on the crystal's structure and ground state.", "In a crystal of molecules, the gap in r²SCAN+rVV10 was typically 35 to 45% narrower than by G₀W₀ in our tests."], "caution": "Some of these results are doubtful; see the notes after them.", "structure": {"cell": {"a": 7.64, "b": 8.18, "c": 13.529, "alpha": 92.49, "beta": 101.93, "gamma": 104.07}, "sites": [["N", "2i", 0.077, 0.0324, 0.3522], ["N", "2i", 0.2068, 0.2196, 0.479], ["N", "2i", 0.2229, 0.0145, 0.7508], ["N", "2i", 0.4258, 0.8814, 0.7326], ["H", "2i", 0.0174, 0.0136, 0.1935], ["H", "2i", 0.0491, 0.6397, 0.0681], ["H", "2i", 0.055, 0.1806, 0.7515], ["H", "2i", 0.0652, 0.6709, 0.9385], ["H", "2i", 0.1504, 0.8464, 0.0362], ["H", "2i", 0.1838, 0.3455, 0.6121], ["H", "2i", 0.1871, 0.8263, 0.4083], ["H", "2i", 0.2119, 0.4715, 0.5095], ["H", "2i", 0.2647, 0.4623, 0.1366], ["H", "2i", 0.3058, 0.5179, 0.0139], ["H", "2i", 0.3568, 0.0711, 0.5731], ["H", "2i", 0.3336, 0.9057, 0.2304], ["H", "2i", 0.3488, 0.2227, 0.2519], ["H", "2i", 0.4039, 0.4075, 0.5803], ["H", "2i", 0.4026, 0.2664, 0.7914], ["H", "2i", 0.431, 0.6298, 0.7134], ["H", "2i", 0.4555, 0.4157, 0.0937], ["H", "2i", 0.485, 0.2421, 0.3787], ["Pd", "2i", 0.0307, 0.6571, 0.6965], ["C", "2i", 0.0472, 0.7268, 0.0093], ["C", "2i", 0.0416, 0.0445, 0.7454], ["C", "2i", 0.0942, 0.1952, 0.3859], ["C", "2i", 0.1795, 0.9553, 0.4227], ["C", "2i", 0.2433, 0.8583, 0.7277], ["C", "2i", 0.2546, 0.3708, 0.5499], ["C", "2i", 0.2622, 0.0743, 0.5025], ["C", "2i", 0.3139, 0.4273, 0.0704], ["C", "2i", 0.3909, 0.1347, 0.7712], ["C", "2i", 0.4812, 0.9501, 0.24], ["C", "2i", 0.5117, 0.7531, 0.7014], ["O", "2i", 0.1743, 0.1096, 0.0978], ["S", "2i", 0.1725, 0.2233, 0.0129], ["Cl", "2i", 0.1892, 0.4936, 0.8057], ["Cl", "2i", 0.2437, 0.5683, 0.3315]], "relaxed_in": "r²SCAN+rVV10", "starting_structure": "a measured one from the Crystallography Open Database"}, "values": {"filled_shells": {"N 2p": {"electrons_per_atom": 3.0, "centre_eV": -6.06, "lower_mark_eV": -10.6, "upper_mark_eV": -2.0}, "H 1s": {"electrons_per_atom": 0.6, "centre_eV": -5.83, "lower_mark_eV": -9.5, "upper_mark_eV": -3.5}, "Pd 4d": {"electrons_per_atom": 8.8, "centre_eV": -1.89, "lower_mark_eV": -4.9, "upper_mark_eV": -0.4}, "C 2p": {"electrons_per_atom": 2.9, "centre_eV": -5.32, "lower_mark_eV": -9.2, "upper_mark_eV": -1.4}, "O 2p": {"electrons_per_atom": 4.9, "centre_eV": -2.54, "lower_mark_eV": -6.2, "upper_mark_eV": 0.0}, "S 3p": {"electrons_per_atom": 2.7, "centre_eV": -4.33, "lower_mark_eV": -6.3, "upper_mark_eV": -0.2}, "Cl 3p": {"electrons_per_atom": 5.6, "centre_eV": -1.63, "lower_mark_eV": -3.3, "upper_mark_eV": -0.6}}, "shares_within_0.3_eV_of_the_valence_band_top_percent": {"O 2p": 43, "S 3p": 19, "C 2p": 13, "Pd 4d": 7, "Cl 3p": 5, "H 1s": 3, "N 2p": 1, "the rest": 9}, "shares_within_0.3_eV_of_the_conduction_band_bottom_percent": {"Pd 4d": 35, "C 2p": 22, "Cl 3p": 15, "N 2p": 2, "H 1s": 1, "the rest": 25}, "shares_of_the_highest_filled_state_percent": {"O 2p": 48, "S 3p": 21, "C 2p": 10, "H 1s": 4, "Pd 4d": 4, "Cl 3p": 2, "N 2p": 1, "the rest": 10}, "shares_of_the_lowest_empty_state_percent": {"Pd 4d": 35, "C 2p": 21, "Cl 3p": 14, "H 1s": 2, "N 2p": 2, "the rest": 26}}, "ground_state": {"method": "r²SCAN+rVV10", "program": "our DFT code", "energy_above_hull_meV_per_atom": 250, "magnetic_order": "none"}, "notes_on_the_results": {"notes": ["What a shell has below the lowest energy that is counted, as in the 2s bands of N, O and F, is left out, so its count can be short. That limit may run through a band here, so the marks and centres of N 2p may depend on it."]}, "run_times": {"this_property": ["Our DFT code, r²SCAN+rVV10 single point with density of states (76 atoms, 48 k-points, 280-point k-mesh for the density of states): 4.9 min on 16 vCPUs (Intel Xeon)."]}}